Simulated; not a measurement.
{"formula": "GeSi7", "space_group": "P-43m", "property": "surface energy and band edges", "of": {"face": "(1 0 0)", "terminations": ["2 Si, with 2 Si at 1.35 Å and 2 Si at 2.71 Å beneath it as cut", "GeSi, with 2 Si at 1.38 Å beneath it as cut"]}, "method": {"name": "r²SCAN on a slab, with HSE06 for the band edges that are marked so", "program": "dft", "known_error": "In our tests on ten faces, ionisation energies were on average 0.4 eV off in HSE06 and 0.8 in r²SCAN, and up to 1.1 and 1.7 too low (MgO), and seven faces' affinities 0.3 and 0.4 eV off on average, and up to 0.9 and 1.2; the surface energy is untested."}, "notes": ["The band edges given are the crystal's own.", "Broken Ge–Si and Si–Si bonds may be left dangling, and a face that rebonds can have a far lower energy and other band edges.", "The surface stress is rough: in our test on one face of a metal, it went from 0.8 to 1.9 N/m with the mesh and the thickness.", "The cut breaks 6.7 Ge–Si (2.39 Å) and 6.7 Si–Si (2.36 Å) bonds per nm², for the two new faces together.", "The slab's two sides differ, so its energy and stress are their means, and any pair of numbers is in the order of the terminations.", "The slab is bare and stoichiometric. A learned potential (PET-OMat) chose its cut and starting positions, from which r²SCAN relaxed it, with its middle held. A reconstruction may have been missed."], "caution": "Some of these results are doubtful; see the notes after them.", "structure": {"cell": {"a": 5.469}, "sites": [["Ge", "1a", 0, 0, 0], ["Si", "3c", 0, 0.5, 0.5], ["Si", "4e", 0.2525, 0.2525, 0.2525]], "relaxed_in": "r²SCAN", "starting_structure": "a calculated one from the Materials Project", "slab": {"atoms": 32, "thickness_A": 21.9, "surface_cell": {"a": 5.47, "b": 5.47, "gamma": 90.0}}}, "values": {"mean_surface_energy_J_per_m2": 1.45, "ionisation_energy_eV": [4.91, 5.0], "electron_affinity_eV": [4.32, 4.42], "ionisation_energy_hse06_eV": [5.1, 5.12], "electron_affinity_hse06_eV": [4.14, 4.16], "work_function_eV": [5.09, 5.18], "mean_tensile_surface_stress_averaged_over_directions_N_per_m": 1.2, "outer_atoms_move_out_from_slab_middle_A": [{"Si": {"least": -0.58, "greatest": 0.01}}, {"Ge": 0.2, "Si": -0.63}]}, "ground_state": {"method": "r²SCAN", "program": "dft", "energy_above_hull_meV_per_atom": 4, "magnetic_order": "none"}, "notes_on_the_results": {"notes": ["Relaxing forms new Si–Si bonds of 2.31 Å in place of severed ones.", "It moves Si atoms by up to 1.2 Å, so the values are of a face that has rearranged, and may no longer end as it was cut.", "The slab has next to no gap, because its faces have states of their own or charge passes between them. Moments or a larger reconstruction could open a gap and lower the energy.", "In the slab's middle the Fermi level lies 0.2 eV under the crystal's gap. In a thick crystal, charge would pass between the face and the inside and bend the bands, so the ionisation energy and the affinity may be too low by about as much.", "HSE06 was run on a mesh that is coarse for a slab with no gap, so its band edges are less sure.", "The remaining notes are on the crystal's structure and ground state.", "At its size, the gap in r²SCAN is typically 20 to 40% too narrow, by our tests, and can be under half the real one."]}, "run_times": {"this_property": ["The learned potential PET-OMat, first guess at the structure, which DFT may not use (8 atoms): 9 s on 4 vCPUs (Intel Xeon).", "The learned potential PET-OMat, screening and relaxations of candidate slabs, 3 runs (at most 128 atoms): from 30 s (1 face) to 2.4 min (9 faces) on 16 vCPUs, summing to 3.6 min.", "r²SCAN single point, 11 runs (cell with vacuum): from 14 s (32 atoms, 36 k-points) to 56 s (40 atoms, 70 k-points) on 16 vCPUs (AMD EPYC), summing to 5.5 min.", "r²SCAN single point, 9 runs: from 8 s (8 atoms, 252 k-points) to 38 s (8 atoms, 1,190 k-points) on 4 vCPUs, summing to 2.7 min.", "r²SCAN single point (24 atoms, 100 k-points, cell with vacuum): 3 s on one H100 GPU.", "r²SCAN relaxation in a fixed cell (24 atoms, 25 k-points, cell with vacuum, 6 steps): 63 s on 4 vCPUs (Intel Xeon 6975P-C).", "r²SCAN relaxation in a fixed cell, 8 runs (cell with vacuum): from 17 s (24 atoms, 15 k-points, 6 steps) to 53 s (40 atoms, 35 k-points, 6 steps) on 16 vCPUs, summing to 3.7 min.", "r²SCAN single point with band energies (32 atoms, 100 k-points, bands at 24 k-points, cell with vacuum): 56 s on 16 vCPUs (AMD EPYC).", "r²SCAN single point with band energies, 2 runs (8 atoms, bands at 1 k-point): 5 s (108 k-points) and 6 s (5×5×5 k-mesh) on 4 vCPUs (AMD EPYC).", "HSE06 single point with band energies (8 atoms, 5×5×5 k-mesh, bands at 1 k-point): 30 s on 16 vCPUs (Intel Xeon).", "HSE06 single point, 3 runs (cell with vacuum): from 3.1 min (24 atoms, 12 k-points) to 3.4 min (32 atoms, 9 k-points) on 16 vCPUs (AMD EPYC), summing to 9.8 min.", "Together these used 6.7 vCPU-hours and 3 s of an H100.", "These runs were for 3 cuts of its faces together."]}}